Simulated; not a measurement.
{"material": "HfPtAl", "space_group": "P-62m (189)", "method": "Plane-wave PAW DFT in our DFT code, on a perfect, fully ordered crystal, which may really be disordered, or stable only at another pressure or temperature. The main method, r²SCAN, relaxed it at 0 K within its space group, and searched its primitive cell for a lower electronic or magnetic state. Its Fermi surface is in r²SCAN, PBEsol, LAK (the meta-GGA of Lebeda, Aschebrock and Kümmel), HSE06 and r²SCAN with spin–orbit coupling, all from that structure and any moments, with no further search. Spin–orbit coupling is left out unless it's named. The interpolated bands were cut into sheets at a row of energies, for a thermal mean at 295 K, and Chambers's formula was summed over the electrons' semiclassical orbits on them, without magnetic breakdown. Except in any section on phonons, the scattering isn't calculated. Every state is assumed to have either the same mean free path λ or the same relaxation time, whose size then cancels from the weak-field Hall coefficient. In r²SCAN, HSE06 and r²SCAN with spin–orbit coupling the sheets are the program's coarser ones, since the run with the usual ones failed. The Hall tensors for assumed scattering in r²SCAN, HSE06 and r²SCAN with spin–orbit coupling, at 295 K, and any bands' parts of them, come instead from further runs, in which our own code summed the weak-field limit of Chambers's formula over the sheets' triangles, with no orbits. Those sheets were cut at the usual accuracy, though in r²SCAN with spin–orbit coupling without the program's optional refinement.", "definitions": "The Hall tensor R is that of E = (R B) × J, and is negative for electrons. Its mean is a third of its trace. The Hall density is 1/|eR|, from that mean, and counts the carriers only for a single round pocket. ρλ is the resistivity times an equal path, and its mean is that of the mean conductivity. The Hall mobility is the size of the mean R over the mean resistivity, so in an anisotropic metal it mixes directions. It's left out where the anisotropy is extreme, or puts it above the mobility for every choice of axes. The ballistic conductance is per area of the named plane. x lies along a, y in the plane of a and b, and z at right angles to both.", "tests": "Our tests, as shares of a Hall tensor's largest component (or of 0.5e-10 m³/C, if that is more), for assumed scattering: in the main method, finer meshes and sheets moved about 4,000 metals' tensors at 0 K by a median 0.3%, about one in 100 by over 10%, and the worst by 56%. Our own sum over the triangles stands in for the orbits where the usual sheets failed, where ρλ differs over tenfold between directions, or where the tensors at 0 and 295 K lie very far apart. In PBEsol, VASP with BoltzTraP2 repeated 131 cells of up to 8 atoms within a median 2.5% for equal paths and 5% for equal times, though a tenth were over about 20% off, and the worst 73%. The finer settings moved the mean transverse magnetoresistance at 100 T nm by a median 0.3% of itself and up to 20%, where it's over 0.001%. HSE06's k-mesh is twice as coarse as the others', and neither it nor the phonons' meshes were tested.", "lab_check": "Our Hall coefficients missed their lab check, which was fixed beforehand for equal paths. In 15 nonmagnetic compounds at room temperature, two of them silicides and none an aluminide, the main method's differed from the measured ones by a median 59%, with one sign wrong, and 5 of 14 elements' signs were wrong too. For equal times the compounds' differed by 57%, with no sign wrong. With the phonons' own scattering they differed by 39%, with no sign wrong, in the 14 that gave a value. Most of the measurements are of films or were read off figures, and three doubtful ones were left out. Other studies of three of our worst misses, which we looked for only afterwards, differ from those used by up to tenfold and lie nearer to ours, so these figures may overstate our errors up to twofold.", "doubts": ["Some of these results are doubtful; see the notes after them."], "with_the_phonons'_scattering": "Its phonons weren't calculated, so its stability is unchecked too.", "Hall_coefficient_at_295_K_for_assumed_scattering_1e-10_m3_C": {"r²SCAN": {"equal_mean_free_paths": {"field along a": 5.06, "field along c": 4.3, "mean": 4.81}, "equal_relaxation_times": {"field along a": 6.09, "field along c": 11.4, "mean": 7.86}}, "PBEsol": {"equal_mean_free_paths": {"field along a": 5.02, "field along c": 4.63, "mean": 4.89}, "equal_relaxation_times": {"field along a": 5.85, "field along c": 11.3, "mean": 7.68}}, "LAK": {"equal_mean_free_paths": {"field along a": 4.93, "field along c": 4.78, "mean": 4.88}, "equal_relaxation_times": {"field along a": 6.36, "field along c": 11.7, "mean": 8.14}}, "HSE06": {"equal_mean_free_paths": {"field along a": 5.13, "field along c": 5.77, "mean": 5.34}, "equal_relaxation_times": {"field along a": 5.88, "field along c": 11.9, "mean": 7.88}}, "r²SCAN with spin–orbit coupling": {"equal_mean_free_paths": {"field along a": 3.83, "field along c": 7.04, "mean": 4.9}, "equal_relaxation_times": {"field along a": 5.6, "field along c": 13.8, "mean": 8.33}}}, "its_mean_for_equal_paths": {"sign": "All 5 methods with a value have it positive, though they share that assumption.", "range_across_methods_1e-10_m3_C": 0.53, "as_percent_of_their_mean_size": 11.0}, "from_that_mean": {"r²SCAN": {"sign": "as of holes", "Hall_density_1e22_per_cm3": 1.3, "Hall_density_per_atom": 0.226, "Hall_mobility_for_each_nm_of_path_cm2_V_s": 3.03}, "PBEsol": {"sign": "as of holes", "Hall_density_1e22_per_cm3": 1.28, "Hall_density_per_atom": 0.222, "Hall_mobility_for_each_nm_of_path_cm2_V_s": 3.14}, "LAK": {"sign": "as of holes", "Hall_density_1e22_per_cm3": 1.28, "Hall_density_per_atom": 0.222, "Hall_mobility_for_each_nm_of_path_cm2_V_s": 3.08}, "HSE06": {"sign": "as of holes", "Hall_density_1e22_per_cm3": 1.17, "Hall_density_per_atom": 0.203, "Hall_mobility_for_each_nm_of_path_cm2_V_s": 3.36}, "r²SCAN with spin–orbit coupling": {"sign": "as of holes", "Hall_density_1e22_per_cm3": 1.27, "Hall_density_per_atom": 0.222, "Hall_mobility_for_each_nm_of_path_cm2_V_s": 2.79}}, "by_band_in_r²SCAN_for_equal_paths": {"about": "The bands near the Fermi level, upwards in energy, but for those with next to no part. Two that a screw axis sticks together on a face of the zone count as one.", "bands": [{"percent_of_the_conductivity": 1.0, "part_of_the_mean_Hall_coefficient_1e-10_m3_C": 0.621}, {"percent_of_the_conductivity": 8.3, "part_of_the_mean_Hall_coefficient_1e-10_m3_C": 1.07}, {"percent_of_the_conductivity": 36.4, "part_of_the_mean_Hall_coefficient_1e-10_m3_C": 1.96}, {"percent_of_the_conductivity": 21.6, "part_of_the_mean_Hall_coefficient_1e-10_m3_C": 0.021}, {"percent_of_the_conductivity": 32.6, "part_of_the_mean_Hall_coefficient_1e-10_m3_C": 1.15}]}, "magnetoresistance": {"about": "The rise of the resistivity in a field, in % and to no finer than 0.001, for equal paths. It depends only on the field times the path. A mean is over fields and currents along x, y and z. These values have no lab check.", "transverse_mean": {"r²SCAN": {"100 T nm": 0.79, "1000 T nm": 27.0}, "PBEsol": {"100 T nm": 0.97, "1000 T nm": 30.0}, "LAK": {"100 T nm": 0.87, "1000 T nm": 27.0}, "HSE06": {"100 T nm": 0.82, "1000 T nm": 27.0}, "r²SCAN with spin–orbit coupling": {"100 T nm": 1.2, "1000 T nm": 34.0}}, "longitudinal_mean": {"r²SCAN": {"100 T nm": 0.35, "1000 T nm": 9.5}, "PBEsol": {"100 T nm": 0.45, "1000 T nm": 12.0}, "LAK": {"100 T nm": 0.41, "1000 T nm": 10.0}, "HSE06": {"100 T nm": 0.43, "1000 T nm": 10.0}, "r²SCAN with spin–orbit coupling": {"100 T nm": 0.62, "1000 T nm": 14.0}}, "in_r²SCAN_at_100_T_nm": {"field along x": {"current along x": 0.53, "current along y": 1.3, "current along z": 0.3}, "field along y": {"current along x": 1.4, "current along y": 0.51, "current along z": 0.3}, "field along z": {"current along x": 0.73, "current along y": 0.73, "current along z": 0.032}}}, "Fermi_surface": {"r²SCAN": {"rho_lambda_1e-16_ohm_m2": {"along a": 26.1, "along c": 8.89, "mean": 15.9}, "mean_speed_1e5_m_s": 3.99, "ballistic_conductance_1e15_S_m2": {"(0001)": 0.658, "(10-10)": 0.326, "(11-20)": 0.319, "(10-11)": 0.595}}, "PBEsol": {"rho_lambda_1e-16_ohm_m2": {"along a": 25.7, "along c": 8.72, "mean": 15.6}, "mean_speed_1e5_m_s": 3.57, "ballistic_conductance_1e15_S_m2": {"(0001)": 0.673, "(10-10)": 0.334, "(11-20)": 0.331, "(10-11)": 0.607}}, "LAK": {"rho_lambda_1e-16_ohm_m2": {"along a": 25.3, "along c": 9.09, "mean": 15.9}, "mean_speed_1e5_m_s": 4.21, "ballistic_conductance_1e15_S_m2": {"(0001)": 0.646, "(10-10)": 0.332, "(11-20)": 0.326, "(10-11)": 0.59}}, "HSE06": {"rho_lambda_1e-16_ohm_m2": {"along a": 26.8, "along c": 8.75, "mean": 15.9}, "mean_speed_1e5_m_s": 4.72, "ballistic_conductance_1e15_S_m2": {"(0001)": 0.665, "(10-10)": 0.319, "(11-20)": 0.311, "(10-11)": 0.599}}, "r²SCAN with spin–orbit coupling": {"rho_lambda_1e-16_ohm_m2": {"along a": 31.2, "along c": 9.36, "mean": 17.6}, "mean_speed_1e5_m_s": 3.61, "ballistic_conductance_1e15_S_m2": {"(0001)": 0.617, "(10-10)": 0.28, "(11-20)": 0.275, "(10-11)": 0.55}}}, "at_0_K": {"Hall_coefficient_1e-10_m3_C": {"r²SCAN": {"equal_mean_free_paths": {"field along a": 5.56, "field along c": 5.43, "mean": 5.52}, "equal_relaxation_times": {"field along a": 5.95, "field along c": 11.3, "mean": 7.72}}}, "largest_change_of_a_component_with_finer_meshes_and_sheets_in_r²SCAN": {"equal_mean_free_paths": {"1e-10_m3_C": 0.015, "percent_of_the_largest_component": 0.3}, "equal_relaxation_times": {"1e-10_m3_C": 0.015, "percent_of_the_largest_component": 0.1}}}, "copper_calculated_likewise": {"Hall_coefficient_at_295_K_1e-10_m3_C": {"with_the_phonons'_scattering": {"r²SCAN": -0.399, "PBEsol": -0.389, "RPBE": -0.477}, "equal_mean_free_paths": {"r²SCAN": -0.357, "PBEsol": -0.358, "LAK": -0.35, "HSE06": -0.375}, "equal_relaxation_times": {"r²SCAN": -0.452, "PBEsol": -0.453, "LAK": -0.444, "HSE06": -0.472}}, "transverse_magnetoresistance_at_100_T_nm_percent": {"r²SCAN": 0.027, "PBEsol": 0.027, "LAK": 0.027, "HSE06": 0.028}}, "structure_in_r²SCAN": {"conventional_cell": {"lengths_A": [6.7196, 6.7196, 4.0045], "angles_deg": [90.0, 90.0, 120.0]}, "primitive_vectors_A": [[6.7196, 0.0, 0.0], [-3.3598, 5.8193, 0.0], [0.0, 0.0, 4.0045]], "fractional_sites": [["Hf", 0.4163, 0.0, 0.0], ["Hf", 0.0, 0.4163, 0.0], ["Hf", 0.5837, 0.5837, 0.0], ["Pt", 0.0, 0.0, 0.0], ["Pt", 0.3333, 0.6667, 0.5], ["Pt", 0.6667, 0.3333, 0.5], ["Al", 0.7522, 0.0, 0.5], ["Al", 0.0, 0.7522, 0.5], ["Al", 0.2478, 0.2478, 0.5]]}, "notes_on_the_results": {"doubts": ["In HSE06 the program warned of a possible lower state, with a gap or unpaired spins, though true metals can get that warning too. None was searched for.", "In r²SCAN its ρλ differs 2.9-fold between directions, so a polycrystal's Hall coefficient can lie far from this mean."]}, "run_times": ["r²SCAN relaxation of the crystal, with a search for lower electronic states, in our DFT code (9 atoms): 202 s on 32 vCPUs (Intel Xeon).", "r²SCAN Fermi sheets at 295 K, with their orbits in a magnetic field, in our DFT code, in which at least one calculation stopped for want of memory: 295 s on 16 vCPUs (Intel Xeon).", "r²SCAN Fermi sheets at 295 K, with their orbits in a magnetic field, in our DFT code (9 atoms): 66 s on 16 vCPUs (Intel Xeon).", "r²SCAN Fermi sheets at 0 K, with their orbits in a magnetic field, in our DFT code, 2 runs (9 atoms): 20 to 42 s each on 16 vCPUs (AMD EPYC, AMD EPYC 9R45).", "PBEsol Fermi sheets at 295 K, with their orbits in a magnetic field, in our DFT code (9 atoms): 167 s on 16 vCPUs (AMD EPYC).", "LAK Fermi sheets at 295 K, with their orbits in a magnetic field, in our DFT code (9 atoms): 231 s on 16 vCPUs (AMD EPYC).", "HSE06 Fermi sheets at 295 K, with their orbits in a magnetic field, in our DFT code, in which at least one calculation stopped for want of memory: 209 s on 16 vCPUs (Intel Xeon).", "HSE06 Fermi sheets at 295 K, with their orbits in a magnetic field, in our DFT code (9 atoms): 50 s on 16 vCPUs (AMD EPYC).", "r²SCAN with spin–orbit coupling Fermi sheets at 295 K, with their orbits in a magnetic field, in our DFT code, in which at least one calculation stopped for want of memory: 703 s on 16 vCPUs (Intel Xeon).", "r²SCAN with spin–orbit coupling Fermi sheets at 295 K, with their orbits in a magnetic field, in our DFT code (9 atoms): 125 s on 16 vCPUs (Intel Xeon).", "r²SCAN Fermi sheets at 295 K, for the sum over their triangles, in our DFT code (9 atoms): 98 s on 16 vCPUs (AMD EPYC).", "HSE06 Fermi sheets at 295 K, for the sum over their triangles, in our DFT code, 2 runs (9 atoms): 95 to 238 s each on 16 vCPUs (AMD EPYC).", "r²SCAN with spin–orbit coupling Fermi sheets at 295 K, for the sum over their triangles, in our DFT code (9 atoms): 125 s on 16 vCPUs (AMD EPYC)."]}